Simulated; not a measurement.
{"material": "amorphous As₂₃Ge₁₄Te₅₁Se₁₂", "family": "chalcogenide glasses", "design": {"Ge": 14, "As": 23, "Sb": 0, "Si": 0, "Ga": 0, "chalcogens": {"Te": 81, "Se": 19}}, "nominal_atomic_percent": {"As": 23, "Ge": 14, "Te": 51.03, "Se": 11.97}, "method": "A learned potential (a NEP fitted to r²SCAN-D3) cooled 16 melts of about 400 atoms from 1400 K at 0.5 K/ps in LAMMPS. The melts were cooled under 0.1 GPa, which was then released. The densities and neighbours are the potential's, at 300 K, over the 16 that stayed amorphous. The mean coordination counts an atom's neighbours, which lie within 1.18 times the sum of the covalent radii. The neighbours are counted in the same way. The rest are means over small cells, which the potential quenched faster. r²SCAN-D3 in the DFT code relaxed the atoms without spin, in a cell whose volume the potential had set, and HSE06 was run on the result. A gap lies between a cell's highest filled and lowest empty levels at Γ. The gap without tail states leaves about four orbitals per hundred atoms out of each band. The formation energy is from the elements' crystals, with no correction. The quench is many orders of magnitude faster than any real melt's, and the glass has no hydrogen or pores, so a deposited film may be denser or lighter. This composition may crystallise or unmix when it is really melted. In tests r²SCAN-D3 lowered the potential's resting cells by 20 to 75 meV/atom, so the potential's structures are approximate.", "check_against_measurements": {"summary": "This method's density was compared with 44 bulk chalcogenide glasses. It was 5% low on average and 12% low at worst, and a change between any two was off by 4.4% (root mean square). Between like glasses of one series it did no better than keeping the volume of an atom constant. The error follows the composition, for a reason that is unchecked. Ge–As–Se glasses with at most 25% Ge and at least 60% Se were 6 to 10% too light and GeS₂ 12%, while selenides with 33 to 40% Ge were within 2%, glasses with Ga within about 3%, and tellurides 0 to 5% too light. The number density is the same quantity over the known mean mass, so it has the same errors. No deposited film was compared, and nor was any gap, formation energy or coordination number.", "properties": {"density": {"bar": "met", "least_change_taken_as_resolved": "13%"}, "number density": {"bar": "met", "least_change_taken_as_resolved": "13%"}}}, "density_g_per_cm3": {"mean": 5.082, "standard_error": 0.009}, "atoms_per_nm3": {"mean": 30.014, "standard_error": 0.052}, "mean_coordination": {"mean": 2.595, "standard_error": 0.004}, "formation_energy_ev_per_atom": {"mean": 0.051, "standard_error": 0.004}, "r2scan_gap_ev": {"mean": 0.643, "standard_error": 0.037}, "r2scan_gap_without_tail_states_ev": {"mean": 1.057, "standard_error": 0.021}, "hse06_gap_ev": {"mean": 0.952, "standard_error": 0.043}, "hse06_gap_without_tail_states_ev": {"mean": 1.413, "standard_error": 0.022}, "each_glass_density_g_per_cm3": [5.081, 5.112, 5.073, 5.116, 5.052, 5.076, 5.065, 5.151, 5.073, 5.062, 4.992, 5.093, 5.1, 5.126, 5.075, 5.067], "neighbours": {"As": {"As": {"number": 0.849, "distance_angstrom": 2.519}, "Ge": {"number": 0.332, "distance_angstrom": 2.492}, "Se": {"number": 0.336, "distance_angstrom": 2.427}, "Te": {"number": 1.519, "distance_angstrom": 2.67}}, "Ge": {"As": {"number": 0.546, "distance_angstrom": 2.492}, "Ge": {"number": 0.109, "distance_angstrom": 2.523}, "Se": {"number": 1.099, "distance_angstrom": 2.4}, "Te": {"number": 2.218, "distance_angstrom": 2.641}}, "Se": {"As": {"number": 0.645, "distance_angstrom": 2.427}, "Ge": {"number": 1.286, "distance_angstrom": 2.4}, "Se": {"number": 0.003, "distance_angstrom": 2.37}, "Te": {"number": 0.081, "distance_angstrom": 2.621}}, "Te": {"As": {"number": 0.685, "distance_angstrom": 2.67}, "Ge": {"number": 0.608, "distance_angstrom": 2.641}, "Se": {"number": 0.019, "distance_angstrom": 2.621}, "Te": {"number": 0.843, "distance_angstrom": 2.867}}}, "small_cells": {"asked": 6, "relaxed": 6, "with_hse06": 6, "whose_relaxation_ended_early": 0, "with_crystalline_order": 0}, "run_times": ["a learned potential's quench at 0.5 K/ps in LAMMPS, 4 melts to a run, 4 runs (400 atoms): 4,357 to 7,853 s each on 4 vCPUs (AMD EPYC, Intel Xeon).", "a learned potential's quench of 6 small cells in LAMMPS (78 atoms): 169 s on 4 vCPUs (Intel Xeon).", "r²SCAN-D3 relaxation, 6 runs (78 to 80 atoms): 135 to 818 s each on 16 vCPUs (AMD EPYC, Intel Xeon).", "r²SCAN-D3 single point, 6 runs (78 to 80 atoms): 13 to 39 s each on 16 vCPUs (AMD EPYC, Intel Xeon).", "HSE06 single point, 6 runs (78 to 80 atoms): 33 to 87 s each on 16 vCPUs (AMD EPYC, Intel Xeon)."]}